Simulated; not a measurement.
{"material": "amorphous Sn₅₃Al₄₀In₇ oxide", "family": "amorphous oxide semiconductors", "design": {"base": "Sn", "second": "In", "second_percent": 7, "third": "Al", "third_percent": 40, "fourth": null, "fourth_percent": 0}, "nominal_atomic_percent": {"Al": 14.47, "In": 2.53, "O": 63.83, "Sn": 19.17}, "method": "One cell of this glass, which learned potentials quenched from the melt and DFT then relaxed. One cell's values scatter about the glass's. Springs kept the hot anions from pairing. So fast a quench leaves more disorder than a real glass has, and the composition may really crystallise or unmix. VASP then calculated the cells in r²SCAN+rVV10 at one k-point, without spin. A cell counts as relaxed if no force is over 0.15 eV/Å. A learned potential proposes how the ions follow a strain or a field, and directions in which it slides are pinned. That can leave one cell's modulus a fifth too high. The moduli are Voigt's averages, an upper bound. Neighbours are counted within 1.32 times the cation's usual distance to its three nearest anions, and their means are over the cations. The mean bond length averages each kind of bond's median. The formation energy is from the elements' crystals and molecules, whose runs had their own cutoff and k-meshes, with no correction. The electrons' responses are plain r²SCAN's. The spectrum is of independent electrons on a finer mesh, with the empty bands raised by HSE06's shift. Tauc's line is fitted where α is 30,000 to 200,000 per cm, and no gap is given where it ends well below the cells' lowest transitions. The index is at 633 nm, from ε∞ in a finite field, with that spectrum's dispersion.", "check_against_measurements": {"summary": "Against measurements on dense films and bulk glasses of oxides and oxynitrides, this method's mean error, and its root-mean-square error in a change, were: density 1% low and 5% (45 cases); Young's modulus 18% low and 21% (29 cases); index 1% high and 3% (34 cases); dielectric constant κ 3% low and 37% (76 cases); Tauc gap 13% low and 23% (31 cases, and 1 with no value). Over amorphous materials of all sorts, they were 1% high and 2% for 50 bond lengths, and 1% high and 13% for 53 coordination numbers. No formation energy or thermal conductivity was compared.", "properties": {"density": {"bar": "met", "least_change_taken_as_resolved": "12%"}, "Young's modulus": {"bar": "missed, with an error in a change of 21% (23% among films), against a bar of 11% and 64% for predicting no change", "least_change_taken_as_resolved": "26%"}, "refractive index": {"bar": "missed, with an error in a change of 4.1% among films, against a bar of 3.5% and 19% for predicting no change", "least_change_taken_as_resolved": "7%"}, "dielectric constant κ": {"bar": "missed, with an error in a change of 37% (45% among films), against a bar of 15% and 90% for predicting no change", "least_change_taken_as_resolved": "57%"}, "mean bond length": {"bar": "missed, with an error in a change of 2.7% among films, against a bar of 2% and 22% for predicting no change", "least_change_taken_as_resolved": "4%"}, "mean coordination number": {"bar": "missed, with an error in a change of 13% (15% among films), against a bar of 10% and 69% for predicting no change", "least_change_taken_as_resolved": "17%"}}}, "atoms_in_the_cell": {"Al": 15, "In": 3, "O": 65, "Sn": 19}, "density_g_per_cm3": 5.562, "youngs_modulus_gpa": 141.881, "mean_coordination": 5.324, "mean_bond_length_angstrom": 1.985, "formation_energy_ev_per_atom": -2.29, "bulk_modulus_gpa": 122.805, "shear_modulus_gpa": 54.259, "failures": [], "structure_from_the_learned_potential": {"cubic_cell_side_angstrom": 10.676, "positions_angstrom": {"Al": [[0.637, 1.866, 3.63], [8.344, 6.16, 6.987], [8.691, 8.041, 1.561], [9.42, 6.255, 10.17], [6.781, 2.638, 1.4], [2.059, 3.156, 1.097], [6.654, 7.627, 9.173], [3.778, 1.067, 1.581], [7.816, 2.156, 8.879], [4.65, 8.475, 6.28], [2.829, 6.066, 7.476], [1.419, 7.746, 9.234], [1.723, 8.174, 5.85], [4.017, 3.378, 3.632], [1.17, 4.923, 5.019]], "In": [[5.267, 8.906, 2.108], [6.67, 5.884, 1.357], [4.749, 6.309, 4.479]], "O": [[2.947, 7.42, 10.157], [2.059, 5.091, 1.184], [0.409, 9.256, 5.25], [3.135, 3.408, 10.245], [9.408, 5.901, 8.374], [10.57, 4.59, 6.367], [7.334, 2.212, 5.351], [5.558, 8.287, 10.408], [8.725, 7.196, 5.671], [5.338, 4.526, 5.548], [3.879, 2.335, 5.041], [9.169, 3.014, 8.018], [8.553, 0.591, 7.881], [1.794, 7.599, 7.492], [7.741, 6.855, 10.355], [0.103, 9.818, 7.865], [1.655, 6.769, 4.82], [5.146, 9.029, 7.897], [0.37, 2.876, 2.0], [6.733, 6.438, 7.81], [5.775, 3.016, 3.151], [5.272, 1.885, 0.721], [2.139, 1.349, 0.594], [4.005, 7.369, 2.79], [7.742, 8.89, 8.49], [10.365, 0.539, 10.177], [1.625, 5.606, 8.925], [0.47, 5.321, 3.334], [6.804, 9.791, 3.323], [10.266, 0.523, 2.719], [3.167, 2.591, 2.356], [5.02, 5.019, 0.717], [3.284, 4.967, 3.733], [8.996, 3.829, 3.969], [10.153, 1.459, 5.239], [10.125, 4.593, 10.485], [9.337, 8.604, 3.128], [6.617, 5.801, 3.55], [8.005, 1.991, 10.663], [7.641, 1.444, 2.422], [3.203, 9.118, 5.442], [1.942, 9.501, 9.5], [9.468, 6.455, 1.37], [6.306, 1.079, 8.717], [5.432, 0.068, 5.773], [7.066, 7.755, 2.162], [2.287, 0.812, 6.603], [1.334, 3.102, 4.731], [10.415, 7.81, 9.853], [1.244, 2.574, 8.31], [5.9, 8.013, 5.158], [4.309, 3.039, 7.662], [6.514, 3.537, 9.011], [7.778, 4.577, 6.336], [4.556, 0.433, 3.227], [7.816, 4.126, 1.559], [1.357, 8.194, 2.1], [3.977, 6.871, 6.364], [1.798, 0.422, 3.677], [8.7, 9.556, 0.58], [4.004, 10.065, 0.978], [2.393, 4.73, 6.412], [4.238, 5.618, 8.528], [3.666, 0.625, 9.128], [8.023, 9.943, 5.701]], "Sn": [[9.115, 0.815, 1.153], [2.12, 6.446, 2.75], [9.248, 3.132, 5.946], [9.811, 4.528, 2.045], [3.948, 9.289, 9.791], [9.849, 10.512, 6.314], [3.392, 0.377, 4.967], [2.575, 2.768, 6.6], [6.447, 0.9, 4.071], [4.77, 2.299, 9.469], [7.01, 4.095, 4.41], [5.708, 4.65, 7.515], [0.056, 4.314, 8.516], [1.619, 0.819, 9.394], [7.72, 8.284, 4.39], [6.718, 10.37, 7.359], [0.506, 9.484, 3.246], [3.4, 5.431, 10.359], [9.454, 9.564, 9.329]]}}, "structure_relaxed_by_dft": {"cubic_cell_side_angstrom": 10.649, "positions_angstrom": {"Al": [[0.639, 1.853, 3.614], [8.323, 6.152, 6.977], [8.676, 8.032, 1.558], [9.395, 6.242, 10.148], [6.754, 2.636, 1.38], [2.029, 3.127, 1.078], [6.639, 7.611, 9.151], [3.752, 1.06, 1.568], [7.797, 2.148, 8.852], [4.645, 8.442, 6.278], [2.818, 6.05, 7.462], [1.415, 7.697, 9.228], [1.721, 8.154, 5.841], [3.995, 3.366, 3.613], [1.162, 4.921, 5.0]], "In": [[5.262, 8.904, 2.12], [6.644, 5.885, 1.358], [4.732, 6.298, 4.462]], "O": [[2.946, 7.378, 10.148], [2.046, 5.056, 1.177], [0.413, 9.235, 5.251], [3.116, 3.386, 10.205], [9.381, 5.886, 8.359], [10.541, 4.589, 6.346], [7.323, 2.207, 5.347], [5.545, 8.255, 10.39], [8.715, 7.176, 5.656], [5.317, 4.515, 5.529], [3.868, 2.329, 5.025], [9.149, 3.003, 7.991], [8.537, 0.596, 7.879], [1.787, 7.585, 7.481], [7.722, 6.84, 10.334], [0.142, 9.861, 7.876], [1.654, 6.761, 4.799], [5.146, 8.999, 7.886], [0.344, 2.846, 1.983], [6.713, 6.427, 7.791], [5.753, 3.004, 3.143], [5.246, 1.873, 0.715], [2.122, 1.329, 0.575], [3.994, 7.36, 2.772], [7.734, 8.863, 8.466], [10.336, 0.563, 10.159], [1.612, 5.604, 8.906], [0.465, 5.308, 3.32], [6.807, 9.783, 3.326], [10.242, 0.513, 2.726], [3.134, 2.577, 2.346], [5.021, 4.969, 0.711], [3.274, 4.956, 3.714], [8.964, 3.826, 3.951], [10.131, 1.464, 5.218], [10.104, 4.576, 10.463], [9.33, 8.573, 3.129], [6.608, 5.797, 3.544], [7.974, 1.991, 10.633], [7.625, 1.457, 2.416], [3.203, 9.089, 5.441], [1.929, 9.451, 9.513], [9.45, 6.443, 1.37], [6.285, 1.065, 8.695], [5.423, 0.082, 5.761], [7.054, 7.75, 2.162], [2.254, 0.803, 6.571], [1.327, 3.099, 4.709], [10.383, 7.795, 9.83], [1.237, 2.568, 8.281], [5.89, 7.998, 5.144], [4.293, 3.026, 7.627], [6.5, 3.522, 8.974], [7.751, 4.575, 6.324], [4.548, 0.432, 3.209], [7.785, 4.123, 1.553], [1.364, 8.178, 2.076], [3.97, 6.843, 6.356], [1.806, 0.412, 3.661], [8.681, 9.551, 0.594], [3.989, 10.034, 0.979], [2.38, 4.727, 6.392], [4.227, 5.596, 8.511], [3.651, 0.599, 9.083], [8.025, 9.908, 5.702]], "Sn": [[9.11, 0.845, 1.157], [2.115, 6.428, 2.729], [9.224, 3.135, 5.922], [9.777, 4.518, 2.039], [3.933, 9.251, 9.778], [9.843, 10.504, 6.309], [3.395, 0.369, 4.956], [2.556, 2.763, 6.573], [6.431, 0.916, 4.053], [4.748, 2.274, 9.426], [6.985, 4.089, 4.4], [5.696, 4.638, 7.491], [0.054, 4.3, 8.495], [1.599, 0.79, 9.339], [7.711, 8.263, 4.378], [6.709, 10.339, 7.337], [0.513, 9.451, 3.243], [3.397, 5.397, 10.339], [9.431, 9.559, 9.315]]}}, "run_times": ["melt and quench on the learned potential PET-MAD-S 1.6 (with VASP's single points, to correct its pressure), 6 runs (97 to 102 atoms): 3,326 to 4,670 s each on 16 vCPUs (AMD EPYC, Intel Xeon).", "r²SCAN+rVV10 relaxation in VASP, 6 runs (97 to 102 atoms): 335 to 1,698 s each on 16 vCPUs (AMD EPYC, Intel Xeon).", "r²SCAN response to a field in VASP, 4 runs (97 to 102 atoms): 1,669 to 3,723 s each on 16 vCPUs (AMD EPYC).", "r²SCAN+rVV10 force constants in VASP, 4 runs (97 to 102 atoms): 566 to 766 s each on 16 vCPUs (AMD EPYC).", "r²SCAN+rVV10 elastic constants in VASP, 6 runs (97 to 102 atoms): 973 to 1,955 s each on 16 vCPUs (AMD EPYC).", "HSE06 levels in VASP, 4 runs (97 to 102 atoms): 214 to 518 s each on 16 vCPUs (AMD EPYC).", "r²SCAN optical spectrum in VASP, 4 runs (97 to 102 atoms): 1,202 to 2,481 s each on 16 vCPUs (AMD EPYC)."]}